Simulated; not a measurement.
{"formula": "AuAlSe2", "space_group": "Ibam", "property": "point defect", "of": {"defect": "Al on Se's site"}, "method": {"name": "HSE06 supercell at one k-point, with the atoms held where r²SCAN+rVV10 left them after a search in PBEsol, and corrected for its size", "program": "VASP 6.6.1, with our DFT code for the band gap and the permittivities, and pydefect 0.10.1 for the correction"}, "notes": ["Charges from +3 to −3 were calculated, in a supercell of 48 atoms whose images lie 11.3 Å apart. There, at one mean-value k-point, away from Γ, VASP relaxed 25 defect structures with PBEsol, and then, with r²SCAN+rVV10, the best at each charge that the defect held. A relaxation stops, often at its first step in the second functional, once it is predicted to gain under 4 meV more in the first or 8 meV in the second, and that gain is counted. One that runs out of steps may have up to 50 meV left. The size correction (after Kumagai and Oba) uses a static permittivity of 5.9 to 9.5 by axis.", "Only the nearest neighbours are listed, so longer bonds may be left out.", "The remaining notes are on the crystal's structure and ground state.", "The gap in r²SCAN+rVV10 is typically 20 to 30% too narrow, by our tests.", "With spin–orbit coupling a gap in r²SCAN+rVV10 is usually too narrow, so it needn't be nearer the real one than the gap without."], "caution": "Some of these results are doubtful; see the notes after them.", "structure": {"cell": {"a": 6.598, "b": 9.407, "c": 6.189}, "sites": [["Au", "4c", 0, 0, 0], ["Al", "4b", 0.5, 0, 0.25], ["Se", "8j", 0.1911, 0.3551, 0]], "relaxed_in": "r²SCAN+rVV10", "starting_structure": "a guess, made by putting other elements into another crystal's structure, and relaxing or resizing it with learned potentials"}, "values": {"host_band_gap_eV": 2.03, "stable_charges": null, "transition_levels": [{"charges": "+1/-1", "above_valence_band_eV": null, "below_conduction_band_eV": null}, {"charges": "-1/-2", "above_valence_band_eV": null, "below_conduction_band_eV": null}, {"charges": "-2/-3", "above_valence_band_eV": null, "below_conduction_band_eV": null}]}, "ground_state": {"method": "r²SCAN+rVV10", "program": "our DFT code", "energy_above_hull_meV_per_atom": 1, "magnetic_order": "none"}, "notes_on_the_results": {"notes": ["VASP then ran HSE06 on six of the defect's structures and on the perfect cell, with the atoms held. Those are the states that were stable in r²SCAN or might become so, and the hybrid hasn't tested any other charge. The valence-band top is the perfect cell's highest level, moved by r²SCAN's step from its k-point to the true top, and the gap of 2.0 eV is HSE06's by our DFT code. These values leave out spin–orbit coupling, which narrows the ground state's gap by 0.13 eV.", "The study in r²SCAN has these doubts. A separate search, for the crystal's doping limits, found this defect lower, with a formation energy at the valence-band top of 5.82 eV at a charge of −1. So which charges are stable isn't settled, nor is any level or energy that this undercuts. The hybrid ran only on its structures, so a level beside a charge of +1, 0, −1 and −2 isn't settled here either.", "As the Fermi level rises through the gap, the defect's charge seems to go from +1 to −1, then −2, then −3. (+1/−1) isn't settled, and came out 0.70 eV above the valence-band top and 1.33 eV below the conduction-band bottom. It takes more than one electron at once, but there the charge 0 lies 0.07 eV higher, so near that a negative U isn't shown. (−1/−2) isn't settled, and came out 1.41 eV above the valence-band top and 0.62 eV below the conduction-band bottom. (−2/−3) isn't settled, and came out 1.72 eV above the valence-band top and 0.32 eV below the conduction-band bottom.", "Counting from the valence-band top, the study from r²SCAN+rVV10's energies, in the same gap, has (+1/0) at 0.68 eV; (0/−1) at 0.70 eV; (−1/−2) at 1.08 eV; (−2/−3) at 1.68 eV. Not all of that study's levels are settled.", "At a charge of −3, it has 3 Au at 2.42 to 2.52 Å and 2 Al at 2.55 to 2.71 Å, where Se had 2 Al at 2.42 Å and 1 Au at 2.45 Å, and lies 0.4 Å off the site, and 2 Au atoms have moved 1.3 Å towards the defect's site. At a charge of −2, with one unpaired electron and 71% of the atoms' spin on three Au, one Se and two Al, it has 3 Au at 2.41 to 2.58 Å and 2 Al at 2.57 to 2.74 Å, where Se had 2 Al at 2.42 Å and 1 Au at 2.45 Å, and lies 0.3 Å off the site, and 2 Au atoms have moved 1.3 Å towards the defect's site. At a charge of −1, it has 2 Au at 2.33 to 2.42 Å and 1 Al at 2.49 Å, where Se had 2 Al at 2.42 Å and 1 Au at 2.45 Å (of which 1 Al is now 2.91 Å away), and lies 1.0 Å off the site, and one Au atom has moved 1.9 Å towards the defect's site. At a charge of +1, it has 2 Au at 2.52 Å and 1 Se at 2.92 Å, where Se had 2 Al at 2.42 Å and 1 Au at 2.45 Å (of which 2 Al are now 3.38 to 3.66 Å away), and lies 1.2 Å off the site, and one Au atom has moved 1.1 Å towards the defect's site.", "In r²SCAN another spin lay about as low at a charge of −1. The hybrid wasn't run with that spin, so such a charge may be more stable than it seems here.", "The remaining notes are on the crystal's structure and ground state.", "Only estimates put some other structures of this formula higher, so one may still be lower. They rest partly on a stored DFT result in our DFT code's r²SCAN+D4, shifted by a fit to the scale of our DFT code's r²SCAN+rVV10, and partly on a structure that a learned potential relaxed, and DFT didn't."], "on_the_method": {"known_error": "This sort of defect wasn't checked systematically, but donors' levels deeper than 0.1 eV were 0.3 eV from measured ones on average, and anion vacancies' 0.5 eV."}}, "run_times": {"this_property": ["Our DFT code, r²SCAN single point, 2 runs (8 atoms): 5 s (48 k-points) and 9 s (192 k-points) on 4 vCPUs (AMD EPYC).", "Our DFT code, r²SCAN single point with band energies, 5 runs (8 atoms, 48 k-points): from 5 s (bands at 7 k-points) to 16 s (bands at 76 k-points) on 4 vCPUs (AMD EPYC), summing to 38 s.", "Our DFT code, HSE06 single point with band energies (8 atoms, 48 k-points, bands at 2 k-points): 20 s on 16 vCPUs (AMD EPYC).", "Our DFT code, r²SCAN single point with band energies (8 atoms, 5×5×5 k-mesh, bands at 4 k-points): 9 s on 4 vCPUs (Intel Xeon).", "Our DFT code, r²SCAN DFPT Γ-point phonons, permittivity and Born charges with their ground state (8 atoms, 72 k-points, further k-points of its own for the field's response): 40 s on 16 vCPUs (Intel Xeon).", "pydefect, finite-size charge corrections, 34 runs: 2 to 4 s each on 4 vCPUs, summing to 1.8 min.", "Its runs, timed or not, include those on the perfect crystal, and the semilocal search for the defect's structures."]}}